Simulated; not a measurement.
{"formula": "ScMoB2", "space_group": "Pmc2_1", "property": "relaxed structure and formation energy", "method": {"name": "r²SCAN", "program": "dft", "known_error": "On alloys and other crystals with few anions or none in our tests, it missed measured formation enthalpies by 0.05 eV per atom and volumes by 1.5% on average. Its competing phases and elements may have used any of our builds. Put on one zero, their energies agreed within 0.13 meV per atom in nine of ten, but about one magnetic run in fifty ended in another state."}, "notes": ["A learned potential took the relaxation's first steps, and DFT finished it. No distortion of lower symmetry was looked for, except any that an order of spins or orbitals brings, so the crystal may be unstable against one.", "The hull is built from a list of measured and predicted phases of these elements, in the same method. Most of those were relaxed by a learned potential and then loosely by DFT, which in a few left the potential's cell as it was.", "In our tests the cohesive energies of 22 transition metals missed by 0.4 eV per atom on average, and a compound carries its elements' errors in proportion.", "The states at the Fermi level are averaged over about 0.1 eV.", "A label such as B1 counts that element's sites, in the structure's order.", "The formation energy is relative to hcp Sc (ferromagnetic in r²SCAN, unlike the real metal; the moments lower that metal by about 40 meV per Sc atom), bcc Mo and α-rhombohedral B.", "Our list of phases has no other structure of this formula, so none was compared."], "structure": {"cell": {"a": 3.108, "b": 4.809, "c": 6.133}, "sites": [["Sc", "2a", 0, 0.1287, 0], ["Mo", "2b", 0.5, 0.3863, 0.3501], ["B", "2a", 0, 0.3603, 0.6351], ["B", "2b", 0.5, 0.1806, 0.6936]], "relaxed_in": "r²SCAN", "before_relaxation": {"source": "a calculated one from the Alexandria database", "space_group": "Pmc2_1", "cell": {"a": 3.11, "b": 4.821, "c": 6.158}, "sites": [["Sc", "2a", 0, 0.1271, 0], ["Mo", "2b", 0.5, 0.3847, 0.3504], ["B", "2a", 0, 0.359, 0.6373], ["B", "2b", 0.5, 0.18, 0.694]]}}, "values": {"formation_energy_eV_per_atom": -0.615, "energy_above_hull_meV_per_atom": 62, "cohesive_energy_eV_per_atom": 6.13, "band_gap_eV": 0.0, "states_at_fermi_level_per_eV_per_atom": 0.35, "unenhanced_sommerfeld_coefficient_mJ_per_K2_per_mol_of_atoms": 0.82, "density_g_per_cm3": 5.89, "volume_Å3_per_atom": 11.46, "magnetic_order": "none", "dimensions_of_bonding": 3, "is_polar": true, "nearest_neighbours_Å": {"B–B": 1.81, "Mo–B": 2.29, "Sc–B": 2.45}, "neighbours": {"Sc": "7 B at 2.45 to 2.59 Å, 6 Mo (2 at 2.93, 2 at 2.95 and 2 at 3.06 Å) and 4 Sc (2 at 3.11 and 2 at 3.31 Å)", "Mo": "7 B (6 at 2.29 to 2.37 and 1 at 2.89 Å), 6 Sc (2 at 2.93, 2 at 2.95 and 2 at 3.06 Å) and 4 Mo (2 at 3.11 and 2 at 3.26 Å)", "B1": "2 B at 1.81 Å (118° apart), 4 Mo (2 at 2.34 and 2 at 2.37 Å) and 3 Sc (1 at 2.49, 1 at 2.50 and 1 at 2.59 Å)", "B2": "2 B at 1.81 Å (118° apart), 3 Mo (1 at 2.29, 1 at 2.33 and 1 at 2.89 Å) and 4 Sc (2 at 2.45 and 2 at 2.46 Å)"}, "lowest_mixture_of_other_formulas": [{"formula": "ScB2", "space_group": "P6/mmm", "share_of_atoms": 0.75, "formation_energy_eV_per_atom": -0.903, "structure_is_from": "the Materials Project"}, {"formula": "Mo", "share_of_atoms": 0.25}], "energy_above_that_mixture_meV_per_atom": 62}, "notes_on_the_results": {"notes": ["No lower state came from starting with parallel or opposed spins."]}, "run_times": {"relaxation_and_ground_state": ["The learned potential PET-MAD, first guess at the structure, which DFT may not use (8 atoms): 11 s on 4 vCPUs (Intel Xeon).", "r²SCAN single point, 8 runs (8 atoms): from 6 s (320 k-points, light settings) to 25 s (960 k-points) on 4 vCPUs, summing to 2.0 min.", "r²SCAN single point, 4 runs (16 atoms, 180 k-points, spin-polarised, light settings): 10 to 13 s each on 16 vCPUs (Intel Xeon), summing to 46 s.", "r²SCAN relaxation (8 atoms, 400 k-points, 6 steps): 11 s on 16 vCPUs (Intel Xeon).", "r²SCAN single point with band energies (8 atoms, 480 k-points, bands at 396 k-points): 10 s on 16 vCPUs (Intel Xeon).", "Together these used 27 vCPU-minutes."]}}